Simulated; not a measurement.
{"material": "amorphous SiO₂/largely crystalline HfO₂ with an oxide layer of 75% P and 25% Po", "family": "dipole layers between amorphous silica and largely crystalline hafnia", "design": {"dopant": "P", "codopant": "Po", "share": 25}, "added_cations_1e14_per_cm2": {"P": 5.44, "Po": 1.81}, "method": "Learned potentials made this structure. NEP89 quenched the two films, and PET-MAD relaxed them, and then, with every mass set to 25 u, melted the middle of the stack at 5000 K, held it at 3200 K for 4.5 ps, cooled it to 1400 K in 9 ps and then to 100 K, and relaxed it. r²SCAN at 500 eV (PAW, Γ point, dipole correction) then relaxed it for up to 12 steps, towards 0.12 eV/Å. Atoms tagged 0 stayed where the potentials put them, and those tagged 2 moved as one body. The undoped stacks' and crystalline oxides' values were calculated beforehand in the DFT code, with the same PAW files. A threshold shift is the vacuum step of a blank, which is the same stack with a layer of HfO₂, less this stack's. In trials with P alone, no chain of bonds joined the silica to the hafnia in 3 of 16 cells. The shift of such a cell is that of two separate faces with the oxide between them, and not of a bonded gate stack.", "check_against_measurements": "This method missed its check: for six elements, differences between mean shifts were 0.32 V off, where 0.25 was allowed and predicting no change gives 0.44. That supports a large change's direction, and not its size. The other quantities are unchecked. No measured shift was compared for P. No measured shift was compared for Po.", "limits": "There is no silicon channel, gate metal or fixed charge, and the layer was put at the interface by hand. The potentials have no explicit long-range electrostatics. PET-MAD's energies favour large dipoles more than r²SCAN's do, so it probably exaggerates differences between layers. The slab's free faces can set its gap. The melt's height is fixed by an assumed volume for each oxide, which the added thickness mostly repeats.", "note": "This is one small glass. Its step scatters from glass to glass by 0.6 to 1.2 V, depending on the layer, so only the mean of many is a prediction. A state's shares are as the DFT code divides it among the atoms, and another division would give other shares.", "zero_of_the_shifts": "The blank only adds HfO₂ to HfO₂, which should shift nothing, yet its vacuum step lies 0.26 ± 0.05 V from that of the stack with no layer, for an unknown cause. So the zero of these shifts is unsure by about that much, and those from the blank were mostly more negative than the measured ones.", "threshold_shift_of_all_cells_V": {"mean": -1.216, "standard_error": 0.086, "cells": 121, "mean_from_the_stack_with_no_layer": -0.967}, "r2SCAN": {"vacuum_step_hafnia_less_silica_eV": 0.122, "slab_gap_eV": 2.919, "highest_filled_state_shares": {"O": 0.93, "Si": 0.0, "Hf": 0.06, "P": 0.0, "Po": 0.0}, "lowest_empty_state_shares": {"O": 0.48, "Si": 0.02, "Hf": 0.02, "P": 0.02, "Po": 0.46}, "threshold_shift_V": -1.388, "largest_force_left_eV_per_angstrom": 0.11, "dopants": {"P": {"effective_coordination_number": 3.91, "oxygen_bond_angstrom": 1.538, "share_of_its_oxygens_on_Si": 0.09, "share_of_its_oxygens_on_Hf": 0.61}, "Po": {"effective_coordination_number": 4.15, "oxygen_bond_angstrom": 2.128, "share_of_its_oxygens_on_Si": 0.22, "share_of_its_oxygens_on_Hf": 0.22}}, "Si_O_Si_bridges": 46, "oxygens_on_one_Si": 4, "O_O_bonds": 0}, "structure_from_the_learned_potentials": {"cell_angstrom": [10.5, 10.5, 30.0], "elements": "O O Si O O O O O O Si Si O Si Si Si O O O Si O O O Si O O O Si Si O O Si O O O Si O Si O O Si O O O O O Si O Si O Si Si O O Si Si Si O O O O O Si O O O O Si Si O O O O Hf O O Hf Hf O O Hf O O O Hf O O O O O O O O O Hf O O O Hf Hf O O Hf O Hf O O Hf O Hf O Hf O O O Hf O Hf Hf O O O O O Hf Hf O Hf Hf Hf Hf O O O O O O Hf O O O O Hf O O O P Po O O P O O P O P O O O P O O O O P O O O Po O O O", "tags": "011110111000001011111011111000010110111000100010011000110110111011010101211221211111222112112222112221111222212121111222221121121111112211222222111111111111111111111111111", "positions_angstrom": [[4.499, 5.243, 7.974], [10.48, 1.844, 11.507], [5.439, 4.308, 11.905], [10.33, 5.179, 10.259], [2.74, 8.52, 11.847], [5.368, 9.921, 7.804], [6.806, 4.402, 12.767], [6.424, 0.468, 12.29], [8.455, 2.309, 13.913], [0.792, 3.009, 8.625], [7.914, 2.068, 6.35], [8.447, 5.785, 8.484], [2.76, 0.124, 5.61], [0.438, 2.083, 5.84], [9.247, 6.368, 9.791], [2.792, 8.955, 5.196], [0.526, 7.738, 19.322], [9.541, 7.944, 9.415], [10.122, 5.445, 11.911], [6.946, 8.838, 13.605], [9.357, 0.199, 9.778], [0.823, 3.657, 5.455], [3.937, 8.487, 10.74], [5.963, 0.973, 9.795], [0.222, 9.182, 11.393], [9.383, 4.61, 13.13], [1.618, 1.979, 11.205], [3.788, 9.513, 7.997], [1.086, 4.467, 7.906], [6.609, 2.054, 5.345], [2.963, 7.455, 6.027], [4.136, 7.116, 9.929], [4.731, 3.863, 5.72], [7.91, 2.202, 10.957], [4.287, 5.557, 9.571], [4.02, 1.155, 5.191], [2.572, 4.697, 11.844], [1.233, 5.545, 12.33], [5.336, 8.73, 11.506], [8.201, 5.135, 7.027], [9.337, 1.757, 5.597], [6.716, 5.608, 6.458], [9.793, 2.824, 9.258], [8.079, 3.522, 7.054], [2.84, 0.066, 7.229], [6.01, 0.874, 8.22], [5.575, 5.017, 10.438], [5.057, 2.26, 5.878], [9.622, 5.495, 6.256], [9.317, 1.728, 10.323], [6.401, 1.626, 11.191], [3.342, 8.028, 7.504], [1.396, 0.926, 5.15], [5.08, 5.308, 6.445], [1.597, 9.641, 12.137], [8.021, 3.84, 13.704], [7.493, 1.018, 7.541], [7.326, 4.214, 15.221], [4.042, 4.88, 12.576], [1.676, 6.366, 6.044], [2.939, 4.903, 10.256], [6.665, 9.387, 12.092], [1.861, 2.46, 9.688], [4.261, 6.503, 5.647], [3.552, 9.574, 9.601], [8.938, 6.542, 11.457], [0.707, 5.04, 6.394], [9.4, 9.205, 10.462], [0.707, 1.94, 7.422], [2.163, 3.141, 12.168], [5.08, 1.998, 7.491], [5.305, 2.713, 11.62], [9.124, 4.73, 23.311], [5.939, 10.01, 21.206], [7.785, 0.545, 18.726], [3.872, 2.144, 24.417], [7.372, 2.144, 24.419], [1.679, 2.056, 20.392], [5.621, 6.093, 24.792], [1.688, 0.856, 17.23], [9.021, 10.334, 21.255], [6.912, 8.176, 17.32], [3.086, 7.752, 19.803], [8.324, 1.122, 17.004], [0.368, 8.867, 23.035], [9.125, 3.288, 24.841], [3.872, 8.866, 23.032], [3.801, 5.042, 19.11], [8.968, 2.929, 17.451], [3.876, 6.144, 22.833], [9.562, 8.415, 17.417], [5.568, 7.55, 20.864], [7.366, 8.865, 23.034], [9.117, 9.979, 23.318], [7.37, 6.146, 22.833], [9.118, 0.844, 24.791], [2.104, 10.185, 21.24], [0.223, 6.244, 20.731], [5.62, 9.983, 23.321], [7.377, 3.616, 23.025], [2.121, 3.286, 24.835], [0.3, 0.611, 20.728], [8.225, 5.876, 18.84], [5.379, 3.59, 19.472], [9.122, 4.945, 21.135], [0.372, 6.147, 22.832], [5.625, 4.732, 23.31], [5.621, 0.848, 24.798], [0.369, 7.39, 24.421], [9.51, 2.145, 20.306], [3.871, 7.39, 24.421], [2.207, 0.532, 11.501], [9.116, 8.534, 24.846], [5.51, 1.604, 20.074], [9.122, 3.795, 19.204], [4.732, 6.973, 17.76], [7.63, 6.568, 20.749], [0.37, 2.143, 24.415], [2.12, 6.091, 24.788], [3.874, 3.615, 23.023], [2.12, 0.844, 24.788], [0.368, 0.896, 22.832], [9.248, 7.451, 21.266], [7.54, 1.228, 20.559], [7.367, 7.39, 24.422], [7.465, 8.472, 19.838], [2.192, 3.755, 19.23], [2.12, 9.978, 23.316], [3.525, 8.664, 18.163], [3.901, 6.206, 20.688], [3.029, 0.201, 18.617], [5.678, 5.015, 21.039], [7.327, 3.228, 19.933], [2.083, 5.254, 21.152], [3.878, 0.896, 22.834], [2.12, 8.533, 24.844], [3.531, 1.075, 20.552], [1.173, 2.456, 17.993], [7.368, 0.896, 22.835], [0.372, 3.616, 23.021], [5.617, 8.537, 24.85], [2.124, 4.73, 23.31], [9.121, 6.093, 24.79], [5.623, 3.29, 24.836], [2.89, 1.884, 15.892], [0.305, 8.748, 18.234], [10.364, 1.118, 14.047], [0.202, 10.23, 18.742], [9.078, 10.078, 13.556], [3.508, 3.198, 16.49], [2.6, 4.362, 16.579], [3.704, 3.078, 20.521], [6.321, 3.502, 16.214], [1.265, 9.999, 13.681], [6.05, 8.869, 20.174], [4.667, 8.783, 16.223], [6.646, 2.023, 16.302], [1.568, 8.866, 17.306], [5.554, 7.616, 16.642], [5.222, 9.361, 19.011], [6.301, 4.217, 17.536], [3.996, 2.782, 17.908], [7.725, 10.144, 15.641], [8.145, 9.238, 14.524], [8.81, 7.94, 14.938], [10.327, 0.712, 16.068], [4.843, 3.536, 15.598], [8.274, 6.762, 16.814], [0.424, 4.827, 19.214], [7.943, 9.088, 11.161], [6.203, 6.625, 15.671]]}, "structure_after_r2SCAN": {"cell_angstrom": [10.5, 10.5, 30.0], "elements": "O O Si O O O O O O Si Si O Si Si Si O O O Si O O O Si O O O Si Si O O Si O O O Si O Si O O Si O O O O O Si O Si O Si Si O O Si Si Si O O O O O Si O O O O Si Si O O O O Hf O O Hf Hf O O Hf O O O Hf O O O O O O O O O Hf O O O Hf Hf O O Hf O Hf O O Hf O Hf O Hf O O O Hf O Hf Hf O O O O O Hf Hf O Hf Hf Hf Hf O O O O O O Hf O O O O Hf O O O P Po O O P O O P O P O O O P O O O O P O O O Po O O O", "tags": "011110111000001011111011111000010110111000100010011000110110111011010101211221211111222112112222112221111222212121111222221121121111112211222222111111111111111111111111111", "positions_angstrom": [[4.499, 5.243, 7.974], [10.563, 1.814, 11.492], [5.522, 4.295, 11.895], [10.41, 5.19, 10.211], [2.852, 8.537, 11.87], [5.368, 9.921, 7.804], [6.912, 4.398, 12.711], [6.475, 0.437, 12.272], [8.61, 2.358, 13.878], [0.792, 3.009, 8.625], [7.914, 2.068, 6.35], [8.447, 5.785, 8.484], [2.76, 0.124, 5.61], [0.438, 2.083, 5.84], [9.315, 6.372, 9.754], [2.792, 8.955, 5.196], [0.83, 7.877, 19.235], [9.636, 7.939, 9.37], [10.223, 5.472, 11.863], [7.131, 8.88, 13.597], [9.459, 0.184, 9.753], [0.823, 3.657, 5.455], [4.033, 8.471, 10.751], [5.977, 0.988, 9.79], [0.341, 9.161, 11.355], [9.498, 4.634, 13.062], [1.69, 1.975, 11.162], [3.788, 9.513, 7.997], [1.086, 4.467, 7.906], [6.609, 2.054, 5.345], [2.963, 7.455, 6.027], [4.186, 7.092, 9.942], [4.731, 3.863, 5.72], [7.97, 2.148, 10.958], [4.336, 5.538, 9.575], [4.02, 1.155, 5.191], [2.652, 4.685, 11.837], [1.328, 5.564, 12.288], [5.458, 8.678, 11.486], [8.201, 5.135, 7.027], [9.337, 1.757, 5.597], [6.716, 5.608, 6.458], [9.81, 2.821, 9.272], [8.079, 3.522, 7.054], [2.84, 0.066, 7.229], [6.01, 0.874, 8.22], [5.633, 4.984, 10.413], [5.057, 2.26, 5.878], [9.622, 5.495, 6.256], [9.381, 1.697, 10.332], [6.454, 1.604, 11.192], [3.342, 8.028, 7.504], [1.396, 0.926, 5.15], [5.08, 5.308, 6.445], [1.702, 9.665, 12.109], [8.147, 3.878, 13.66], [7.493, 1.018, 7.541], [7.518, 4.323, 15.155], [4.122, 4.869, 12.56], [1.676, 6.366, 6.044], [2.999, 4.868, 10.246], [6.775, 9.366, 12.086], [1.899, 2.475, 9.65], [4.261, 6.503, 5.647], [3.61, 9.544, 9.606], [9.036, 6.568, 11.418], [0.707, 5.04, 6.394], [9.508, 9.192, 10.438], [0.707, 1.94, 7.422], [2.22, 3.132, 12.143], [5.08, 1.998, 7.491], [5.375, 2.699, 11.64], [9.503, 4.932, 23.284], [6.359, 10.214, 21.181], [8.103, 0.695, 18.719], [4.251, 2.345, 24.389], [7.751, 2.346, 24.391], [2.063, 2.256, 20.459], [6.0, 6.294, 24.764], [1.917, 1.024, 17.261], [9.397, 10.52, 21.227], [7.194, 8.355, 17.281], [3.369, 7.92, 19.794], [8.546, 1.272, 16.984], [0.747, 9.069, 23.008], [9.504, 3.49, 24.813], [4.251, 9.068, 23.005], [4.14, 5.213, 19.1], [9.21, 3.069, 17.39], [4.255, 6.346, 22.806], [9.862, 8.578, 17.35], [5.894, 7.767, 20.892], [7.745, 9.067, 23.006], [9.496, 10.181, 23.291], [7.749, 6.348, 22.806], [9.497, 1.046, 24.764], [2.476, 10.365, 21.204], [0.58, 6.428, 20.709], [5.999, 10.184, 23.294], [7.756, 3.818, 22.998], [2.5, 3.487, 24.807], [0.671, 0.795, 20.714], [8.53, 6.038, 18.78], [5.738, 3.778, 19.444], [9.481, 5.136, 21.081], [0.752, 6.348, 22.804], [6.004, 4.934, 23.282], [6.0, 1.049, 24.77], [0.748, 7.591, 24.394], [9.87, 2.312, 20.263], [4.25, 7.592, 24.394], [2.303, 0.533, 11.41], [9.495, 8.736, 24.818], [5.874, 1.798, 20.03], [9.495, 3.937, 19.15], [5.048, 7.166, 17.835], [7.969, 6.744, 20.732], [0.75, 2.345, 24.388], [2.499, 6.292, 24.76], [4.254, 3.816, 22.996], [2.499, 1.046, 24.761], [0.747, 1.097, 22.805], [9.598, 7.627, 21.204], [7.902, 1.42, 20.551], [7.746, 7.592, 24.395], [7.769, 8.618, 19.764], [2.528, 3.932, 19.286], [2.499, 10.179, 23.289], [3.811, 8.868, 18.18], [4.257, 6.395, 20.664], [3.31, 0.398, 18.591], [6.058, 5.227, 20.982], [7.693, 3.419, 19.897], [2.448, 5.408, 21.117], [4.257, 1.097, 22.807], [2.499, 8.735, 24.817], [3.908, 1.268, 20.556], [1.418, 2.604, 18.075], [7.747, 1.098, 22.808], [0.752, 3.817, 22.994], [5.996, 8.739, 24.823], [2.503, 4.931, 23.282], [9.5, 6.294, 24.762], [6.002, 3.492, 24.809], [3.1, 2.044, 15.897], [0.599, 8.909, 18.18], [10.513, 1.2, 14.04], [0.488, 10.379, 18.718], [9.229, 10.196, 13.469], [3.728, 3.357, 16.478], [2.83, 4.526, 16.519], [4.091, 3.266, 20.515], [6.533, 3.641, 16.182], [1.386, 10.105, 13.626], [6.387, 9.057, 20.166], [4.913, 8.917, 16.231], [6.848, 2.163, 16.303], [1.862, 9.059, 17.258], [5.819, 7.765, 16.658], [5.496, 9.565, 19.055], [6.571, 4.393, 17.48], [4.248, 2.97, 17.887], [7.954, 10.286, 15.573], [8.351, 9.344, 14.474], [9.056, 8.081, 14.892], [10.541, 0.869, 16.045], [5.064, 3.674, 15.569], [8.54, 6.938, 16.839], [0.764, 5.011, 19.186], [8.044, 9.088, 11.128], [6.427, 6.756, 15.691]]}, "run_times": ["melt and quench of 2 cells with the learned potential PET-MAD, 64 runs (171 atoms): 2,550 to 6,141 s each on 4 vCPUs (AMD EPYC, Intel Xeon).", "r²SCAN relaxation, 126 runs (171 atoms): 370 to 3,231 s each on 16 vCPUs (AMD EPYC, Intel Xeon).", "HSE06 single point, 4 runs (171 atoms): 713 to 1,000 s each on 16 vCPUs (AMD EPYC)."]}